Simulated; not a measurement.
{"film": "amorphous In–Ga–Zn oxide (In:Ga:Zn = 1:3:6)", "defect": "an oxygen vacancy", "method": "Plane-wave PAW DFT in VASP 6.6.1, with the potentials In_d, Ga_d_GW, Zn, O and H, at 450 eV, in a periodic amorphous cell of about 72 metal atoms, made self-consistent at the one k-point (¼, ¼, ¼). Each run begins with a rough one in PBEsol, which in a charged cell gives a BRMIX warning, as it starts from neutral atoms. Every run is a single point at a structure that r²SCAN relaxed in our DFT code, in a cell that a learned potential had quenched. A defect's structure is a minimum from a search about one site. It needn't be the lowest there, nor its charge the stable one. The cell has one defect for about 100 O, and a uniform background cancels any charge. Its O are matched to the perfect film's by the least movement, which also names any vacant site, and a distance from the defect is from the nearest of that site and its H. r²SCAN and LAK are meta-GGAs, and HSE06 is a screened hybrid. A shift is a core electron's binding energy, as XPS sees it, less its element's mean in the perfect cell. An initial-state shift has no hole, and is that of the depth of r²SCAN's 1s level, for the metals too. A shift with the hole comes from the cost in total energy of taking an electron from one atom's O 1s, In 3d, Ga 2p or Zn 2p shell and out of the cell, while the valence electrons relax, without spin, and the atoms and the other core electrons are held. That cost less the 1s level's depth is set against its mean over eight O, or two atoms of that metal, drawn at random from the perfect cell, and the difference is added to the initial-state shift. A defect's cell is aligned with the perfect one on the levels of the half of the atoms that lie furthest from the defect. The atoms described are any hydroxyl's O, the nearest metal to any H on metal and, where electrons are trapped, the nearby metal or pair of metals whose spheres gain most s electrons in r²SCAN. Beside an H, those must also match the metals that hold the electrons in our DFT code. If that leaves no O or no metal, the most changed one is added, which is that within 4 Å whose 1s level the defect moves most, up or down. In, Ga and Zn count as bonded to O within 2.65, 2.35 and 2.5 Å, and to H within 2.45, 2.2 and 2.25, and H to O within 1.3.", "film's_making": "The film is modelled by 8 cubic, periodic and stoichiometric cells of 154 atoms, with no surface and no hydrogen of their own. A learned potential cooled each from a melt, at 10 K/ps from 1,900 to 700 K, at no pressure. r²SCAN relaxed the cells to zero pressure, though a cube keeps a shear stress of about 1 GPa, and aged them: it put a vacancy (neutral, and +2) or a proton at each O, or a hydride beside each metal atom, relaxed, undid that and relaxed again, and kept any form that was over 0.04 eV lower with no O–O or metal–metal bond. A wider search can still find lower ones. A sputtered or ALD film isn't made so, and its structure may differ.", "known_errors": "An initial-state shift can have the wrong sign beside a defect: in our first 450 or so defects, r²SCAN's hole added 0.4 to 1.0 eV at a hydroxyl, and took 0.3 to 1.0 eV from a metal with trapped electrons, 0.2 ± 0.1 from a hydride's metal and 0.1 ± 0.2 from an O beside a vacancy. Beside a charged defect that was alone, with no free carriers, the shifts would be roughly 0.2 eV higher for each positive charge and lower for each negative one, which can be 100% of them, and that isn't added. The few drawn atoms leave the zero of the shifts with a hole unsure by about 0.04 eV, or 8% of a shift of 0.5 eV. In five defects' cells, a cutoff of 600 eV or four k-points moved r²SCAN's shifts by at most 0.01 eV, or 2% of their mean size. Between gases, such shifts were within about 5% of those of PySCF with all electrons, though each metal had only two or three gases. No larger cell was tried, and no second code has repeated a film.", "lab_check": "Against hydroxyls' measured O 1s shifts in eight crystalline hydroxides and oxyhydroxides, r²SCAN's were 14% (0.16 eV) off on average, mostly too small, which passes our bar of 25%. LAK's and HSE06's were 12% off. In amorphous InGaZnO₄, ZnGa₂O₄ and ZnAl₂O₄, seven separations of O 1s from a metal's line, less the same in that metal's own oxide, were 92% (0.23 eV) off in r²SCAN, which misses that bar, though the sources themselves scatter by 0.1 to 0.3 eV. The shifts of metal–metal bonds in GaSe and InSe had the right sign and were 33% too small, but are too few for a test. No shift at a vacancy or a hydride was checked.", "series": "XPS shifts: oxygen vacancies in amorphous In–Ga–Zn oxide (In:Ga:Zn = 1:3:6)", "cell": {"name": "cell 5, site 107", "atoms_with_no_defect": "In7 Ga21 Zn42 O84", "side_Å": 12.36, "film's_density_g/cm³": 5.44}, "charge": "+2", "metals_about_the_vacant_site_in_the_perfect_film": "Ga2Zn", "atoms_within_4_Å_of_the_defect_or_described_below,_by_their_numbers_in_this_cell,_xyz_in_Å": "the vacant site: 0.00 0.00 0.00; Ga 13: -1.52 1.27 -0.16; O 146: -1.10 0.93 1.66; Zn 31: 0.38 -0.11 2.49; O 151: -0.33 2.34 -1.12; O 133: 2.31 1.57 0.39; O 145: 1.77 -1.27 1.88; O 144: -2.28 0.58 -1.71; O 88: 0.07 -1.79 -2.43; Zn 42: 2.99 -0.20 0.73; O 84: 1.39 0.77 -2.74; Ga 25: 1.75 -1.08 -2.50; O 119: 3.00 -1.06 -1.12; Zn 49: -0.86 1.48 -2.92; O 125: -0.62 -2.89 1.72; Zn 30: 2.47 1.96 -1.49; O 91: -3.21 1.85 0.39; Ga 8: 1.93 2.67 1.77; O 139: 1.25 1.64 3.16; Zn 39: -3.13 0.79 2.02; In 4: 1.47 -3.39 1.45", "about_this_form": ["The film doesn't go back once this defect is undone, so its changes include a lasting rearrangement."], "atoms": [{"line": "O 1s of atom 146", "is": "the most changed O within 4 Å", "neighbours_(and_how_many_O_each_metal_has)": "Ga at 1.90 Å (4 O), Zn at 1.99 Å (4 O), Zn at 2.07 Å (4 O), Zn at 2.10 Å (4 O)", "from_the_defect_Å": 2.2, "in_the_perfect_film": "Zn at 1.92 Å (4 O), Zn at 1.94 Å (5 O), Zn at 1.97 Å (5 O), Zn at 2.01 Å (5 O)", "moved_from_there_Å": 1.31, "initial-state_shift_in_r²SCAN_eV": 1.04, "of_which_the_change_from_the_perfect_film_eV": 1.49, "shift_with_the_hole_eV": {"r²SCAN": 0.93, "LAK": 0.95, "HSE06": 0.97}}, {"line": "Ga 2p of atom 13", "is": "the most changed metal within 4 Å", "neighbours": "O at 1.86, 1.86, 1.87 and 1.90 Å; nearest metal Zn at 2.76 Å", "from_the_defect_Å": 1.98, "in_the_perfect_film": "O at 1.83, 1.85, 1.86 and 1.89 Å; nearest metal Ga at 3.05 Å", "moved_from_there_Å": 0.46, "initial-state_shift_in_r²SCAN_eV": 0.61, "of_which_the_change_from_the_perfect_film_eV": 0.83, "shift_with_the_hole_eV": {"r²SCAN": 0.59, "LAK": 0.6, "HSE06": 0.63}}], "other_atoms_within_4_Å": {"columns": "the atom (and its neighbours), its distance from the defect in Å, its initial-state shift in r²SCAN, and the change in that from the perfect film, in eV", "rows": ["Zn 31 (4 O, was 5 O) 2.52 0.12 0.45", "O 151 (Ga2Zn) 2.61 0.61 0.43", "O 133 (GaZn2) 2.82 0.04 0.19", "O 145 (InZn3) 2.87 0.01 0.31", "O 144 (Ga2Zn) 2.91 0.06 0.23", "O 88 (Ga2Zn) 3.01 0.04 0.16", "Zn 42 (4 O) 3.09 -0.03 0.02", "O 84 (GaZn3) 3.16 0.77 0.38", "Ga 25 (4 O) 3.24 0.35 0.28", "O 119 (InGaZn2) 3.37 0.58 0.17", "Zn 49 (5 O) 3.38 0.65 0.47", "O 125 (In2Ga) 3.42 -0.34 0.18", "Zn 30 (4 O) 3.49 0.10 0.08", "O 91 (InGa2Zn, was InGaZn2) 3.72 -0.05 0.05", "Ga 8 (4 O) 3.74 0.22 0.21", "O 139 (Ga2Zn) 3.78 0.42 0.56", "Zn 39 (4 O) 3.81 0.20 0.42", "In 4 (6 O) 3.97 -0.31 -0.02"]}, "initial-state_shifts_in_r²SCAN_of_the_cell's_83_O": {"mean_change_from_the_perfect_film_of_the_11_within_4_Å_eV": 0.38, "greatest_eV": {"here": 1.17, "at_the_same_sites_in_the_perfect_film": 1.12}, "number_over_+0.8_eV": {"here": 4, "at_the_same_sites_in_the_perfect_film": 2}}, "rough_addition_to_the_shifts_beside_the_defect_if_it_were_alone,_with_no_background_or_free_carriers,_as_a_point_charge_in_the_film's_calculated_static_permittivity_eV": 0.46, "mean_seconds_for_one_hole_on_16_vCPUs,_with_the_last_two_starting_from_r²SCAN's_orbitals": {"the start in PBEsol": 216, "r²SCAN": 268, "LAK": 330, "HSE06": 2392}, "run_times": ["r²SCAN ground state, with core levels and field gradients, in VASP, 2 runs (153 to 154 atoms): 359 to 549 s each on 16 vCPUs (AMD EPYC).", "single points with a core hole in r²SCAN, then LAK, then HSE06, in VASP, 2 runs (153 atoms): 2,925 to 3,491 s each on 16 vCPUs (AMD EPYC).", "LAK ground state, with core levels and field gradients, in VASP (153 atoms): 747 s on 16 vCPUs (AMD EPYC).", "HSE06 ground state, with core levels and field gradients, in VASP (153 atoms): 3,683 s on 16 vCPUs (AMD EPYC)."]}